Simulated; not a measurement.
{"formula": "Hf3Zr4Ti", "space_group": "Pmm2", "property": "magnetic ground state among collinear orders", "method": {"name": "r²SCAN", "program": "dft", "known_error": "On metals with no moment on V to Ni or in an f shell in our tests, it told rightly whether a magnet has a net moment or is an antiferromagnet in 4 of 7, gave moments to 7 of 18 that have no magnetic order, and made weak magnets' moments several times too large. Its competing phases and elements may have used any of our builds. Put on one zero, their energies agreed within 0.13 meV per atom in nine of ten, but about one magnetic run in fifty ended in another state."}, "notes": ["The moments are spins alone, and a site's is that within a sphere whose radius is about 0.4 of its atom's shortest bond.", "A label such as Zr1 counts that element's sites, in the structure's order.", "The values with spin–orbit coupling rest on a further run, with no atom moved and the spins started along c. All the others leave it out."], "caution": "Some of these results are doubtful; see the notes after them.", "values": {"magnetic_order": "ferromagnetic", "kind_of_order_is_decided_in_this_method": false, "net_moment_μB_per_formula_unit": 0.37, "magnetisation_T": 0.024, "site_moments_μB": {"Zr1": -0.09, "Zr2": -0.03, "Ti": 0.44}, "spin_polarisation_at_fermi_level_percent": -2, "with_spin_orbit": {"sizes_of_spin_moments_μB": {"Ti": 0.41}, "net_spin_moment_μB_per_formula_unit": 0.31}, "without_it_on_the_same_k_points": {"sizes_of_spin_moments_μB": {"Ti": 0.42}, "net_spin_moment_μB_per_formula_unit": 0.31}, "list_of_orders": [{"order": "parallel spins", "energy_meV_per_magnetic_atom": 0}, {"order": "spins opposed in none of the Ti–Ti pairs at 4.91 Å and all at 11.58 Å", "energy_meV_per_magnetic_atom": 1.1}, {"order": "spins opposed in all of the Ti–Ti pairs at 4.91 Å and all at 11.58 Å (0.2 μB on Ti)", "energy_meV_per_magnetic_atom": 3.0}, {"order": "no moments", "energy_meV_per_magnetic_atom": 4.6}]}, "structure": {"cell": {"a": 3.135, "b": 4.911, "c": 11.576}, "sites": [["Hf", "1a", 0, 0, 0], ["Hf", "1b", 0, 0.5, 0.1346], ["Hf", "1c", 0.5, 0, 0.5065], ["Zr", "1a", 0, 0, 0.7415], ["Zr", "1b", 0, 0.5, 0.3955], ["Zr", "1c", 0.5, 0, 0.2473], ["Zr", "1d", 0.5, 0.5, 0.8851], ["Ti", "1d", 0.5, 0.5, 0.6332]], "relaxed_in": "r²SCAN", "starting_structure": "a calculated one from the Alexandria database"}, "ground_state": {"method": "r²SCAN", "program": "dft", "energy_above_hull_meV_per_atom": 92}, "notes_on_the_results": {"notes": ["By their coarse meshes of k-points, the list's energies can be several meV off.", "The polarisation is averaged over about 0.1 eV, and is negative since it favours the minority spin.", "The magnetic order is undecided, since the lowest states are too close to rank with confidence. One of them has opposed spins and no net moment, and the values are for another. DFT often gives a metal weak moments that the real one lacks, so this one's may not be real.", "This is the lowest state found from 11 collinear starts. The list's distances and energies, per Ti, are from rougher runs with fewer k-points, on the structure relaxed from parallel spins. With the full k-points, and relaxed only where that promised a gain, the best other state lies 0.6 meV per Ti higher. The list leaves out further states, from +4.6 up."]}}